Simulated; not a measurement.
{"formula": "BiSI", "space_group": "Pnma", "property": "the gap in a hybrid that is tuned to an exact condition in this crystal", "method": {"name": "an optimally tuned hybrid, starting from the crystal as relaxed in r²SCAN+rVV10", "program": "Our DFT code; Quantum ESPRESSO 7.5 and the patched development version 8.0dev_s227 for the tuning; Wannier90 4.0.3", "run_in": "an optimally tuned hybrid with spin–orbit coupling", "in_general": "It is a PBE-based variant of Wing et al.'s hybrid (arXiv:2012.03278). Exact exchange has a share 1/ε∞ at long range. At short range it is tuned until removing an electron from a valence Wannier function costs its level's depth. Elements beyond Ni bring spin–orbit coupling. On 16 simple solids' measured cells, ours missed measured gaps by 0.13 eV on average, 0.4 at worst, allowing for omitted zero-point motion. Quantum ESPRESSO gives the energies, Wannier90 the function, pydefect the images' term and our DFT code the bands. Our own scripts find the share and the function's level and spread, and take spin–orbit coupling and off-mesh edges from a simpler hybrid.", "caveats": ["With r²SCAN's permittivity in place of a hybrid's, this version's gaps lay 0.1 eV under the published method's on average in 16 solids, and 0.3 eV under at most."]}, "notes": ["The crystal as relaxed in r²SCAN+rVV10 was calculated, with no atom moved, in a hybrid based on PBE whose share of exact exchange changes smoothly with the distance between electrons, from one value to another, and is half-way at 1.3 Å. That distance, set by a range parameter of 0.2 per bohr, is held fixed. Quantum ESPRESSO and Wannier90 tuned the share, and our DFT code gave the bands.", "None of the solids behind this hybrid's stated error has an element beyond Ba, so its error here may be larger."], "caution": "Some of these results are doubtful; see the notes after them.", "values": {"band_gap_by_the_optimally_tuned_hybrid_in_eV": 1.93, "excess_of_the_least_direct_gap_over_the_band_gap_by_the_optimally_tuned_hybrid_in_eV": 0.02, "tuned_share_of_exact_exchange_at_short_range_in_%": 33.6, "spread_of_the_Wannier_function_that_it's_tuned_on_in_Å²": 2.95}, "structure": {"cell": {"a": 8.578, "b": 4.174, "c": 10.357}, "sites": [["Bi", "4c", 0.1298, 0.25, 0.1232], ["S", "4c", 0.3409, 0.25, 0.4521], ["I", "4c", 0.5094, 0.25, 0.8287]], "relaxed_in": "r²SCAN+rVV10", "starting_structure": "a measured one from the Crystallography Open Database"}, "notes_on_the_results": {"notes": ["At long range the share is 11.6%, the inverse of the electronic permittivity, which by perturbation theory in r²SCAN is 8.65, the mean of the principal values 6.92, 8.32 and 10.71. One share is a rough description of screening that differs so much by direction.", "The share at short range was tuned on a Wannier function of the topmost isolated valence bands (6 per formula unit). Of the functions nearest to I, which make up 67% of the levels near the valence top, it had the highest mean level in a first trial. Its centre is at I, and its spread is 2.95 Å². The functions nearest to S make up 33%, and tuning on one of them could move the gap by a few tenths of an eV or more.", "In exact theory, taking an electron out of the highest filled level costs just that level's depth. A solid's bands are too spread out to show whether a hybrid obeys this, so it is asked of the function. In a cell of 36 atoms, with 0.23 eV added for the hole's periodic images, taking the electron out cost 0.15 eV more than the depth at a share of 25%, and 0.01 eV less than the depth at a share of 34%. A straight line through those gives the tuned share, 33.6%. An error of a tenth in the images' term would move that by 1.3 points.", "Band gap in the tuned hybrid, with spin–orbit coupling: 1.93 eV, indirect, from a point near k = (0, 0, 0.41) to a point near k = (0.17, 0, 0.33). At their nearest, the two edges' k-points lie 0.13 Å⁻¹ apart. The least direct gap is 1.95 eV, at a point near k = (0, 0, 0.41). Without the coupling the band gap is 2.77 eV. The change that the coupling makes was found on a coarser k-mesh. Here k is in the reciprocal axes of the conventional cell."]}, "run_times": {"this_calculation": ["Our DFT code, r²SCAN DFPT permittivity and Born charges with their ground state (12 atoms, 40 k-points, further k-points of its own for the field's response): 77 s on 16 vCPUs (AMD EPYC).", "pydefect, image-charge correction: 1 s on 4 vCPUs (Intel Xeon).", "Our DFT code, PBE0 single point with band energies, 2 runs (12 atoms): 93 s (32 k-points, bands at 6 k-points) and 1.7 min (12 k-points, bands at 9 k-points) on 16 vCPUs (AMD EPYC).", "Our DFT code, range-separated hybrid single point, 2 runs (12 atoms): 43 s (32 k-points) and 71 s (12 k-points) on 16 vCPUs.", "Our DFT code, r²SCAN+SOC single point with band energies (12 atoms, 16 k-points, with a search for the band edges over many further k-points): 23 s on 16 vCPUs (Intel Xeon).", "Our DFT code, PBE0+SOC single point with band energies (12 atoms, 12 k-points, bands at 4 k-points): 4.2 min on 32 vCPUs (AMD EPYC)."]}}